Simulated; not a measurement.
{"formula": "Ca7In3O2", "space_group": "Cmmm", "property": "surface energy and work function", "of": {"face": "(1 1 0)", "termination": "half a plane of Ca, with CaO at 0.48 Å, Ca at 0.94 Å and In at 1.38 Å beneath it as cut"}, "method": {"name": "r²SCAN on a slab", "program": "dft", "known_error": "In our r²SCAN tests on four faces of Fe and Ni, work functions were 0.25 to 1.0 eV too low, and Fe's mean surface energy matched measurement; other magnets' are untested."}, "notes": ["The slab was started in the crystal's magnetic order, and no other was tried at the face.", "The surface stress is rough: in our test on one face of a metal, it went from 0.8 to 1.9 N/m with the mesh and the thickness.", "The cut leaves half of one plane on each side, and a face that ends in a whole plane can have very different values.", "The cut breaks 16.6 Ca–In (3.39 to 3.49 Å), 5.0 Ca–O (2.40 to 2.45 Å) and 1.7 In–In (3.16 Å) bonds per nm², for the two new faces together.", "The slab is bare and stoichiometric. A learned potential (PET-OMat) chose its cut and starting positions, from which r²SCAN relaxed it. A reconstruction may have been missed, and no other thickness was tried."], "caution": "The crystal's structure or ground state is in some doubt; see the notes after the results.", "structure": {"cell": {"a": 4.791, "b": 23.877, "c": 4.947}, "sites": [["Ca", "2a", 0, 0, 0], ["Ca", "4i", 0, 0.2003, 0], ["Ca", "4i", 0, 0.4001, 0], ["Ca", "4j", 0, 0.1004, 0.5], ["In", "2c", 0.5, 0, 0.5], ["In", "4j", 0, 0.2931, 0.5], ["O", "4i", 0, 0.1027, 0]], "relaxed_in": "r²SCAN", "starting_structure": "a guess, made by putting other elements into another crystal's structure, and relaxing or resizing it with learned potentials", "slab": {"atoms": 72, "thickness_A": 14.1, "surface_cell": {"a": 9.89, "b": 12.18, "gamma": 90.0}}}, "values": {"surface_energy_J_per_m2": 0.85, "work_function_eV": 2.66, "tensile_surface_stress_averaged_over_directions_N_per_m": 0.9, "outer_atoms_move_out_from_slab_middle_A": {"Ca": -0.07}}, "ground_state": {"method": "r²SCAN", "program": "dft", "energy_above_hull_meV_per_atom": 0, "magnetic_order": "ferromagnetic", "kind_of_order_is_decided_in_this_method": false}, "notes_on_the_results": {"notes": ["Another cut of this face gives 0.85 J/m², as the mean of its two sides.", "The remaining notes are on the crystal's structure and ground state.", "The magnetic order is undecided, since no order with opposed spins was tried. DFT often gives a metal weak moments that the real one lacks, so this one's may not be real."]}, "run_times": {"this_property": ["The learned potential PET-OMat, first guess at the structure, which DFT may not use (12 atoms): 8 s on 4 vCPUs (AMD EPYC).", "The learned potential PET-OMat, screening and relaxations of candidate slabs, 3 runs (at most 96 atoms): from 46 s (1 face) to 6.2 min (15 faces) on 16 vCPUs, summing to 8.1 min.", "r²SCAN relaxation in a fixed cell, 4 runs (spin-polarised, cell with vacuum): from 40 s (12 atoms, 64 k-points, 5 steps) to 5.5 min (72 atoms, 12 k-points, 5 steps) on 16 vCPUs (AMD EPYC), summing to 15 min.", "r²SCAN single point, 12 runs (spin-polarised): from 46 s (12 atoms, 132 k-points, cell with vacuum) to 7.0 min (72 atoms, 30 k-points, cell with vacuum) on 16 vCPUs (AMD EPYC), summing to 28 min.", "Together these used 14 vCPU-hours.", "These runs were for 4 cuts of its faces together."]}}